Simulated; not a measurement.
{"material": "amorphous Al₀.₈Sc₀.₂O₁.₅ on monolayer WSe₂", "family": "amorphous insulators on monolayer channels", "design": {"channel": "WSe2", "host": "Al", "guest": "Sc", "share": 0.2, "nitrogen": 0}, "what": "one cell of amorphous Al₀.₈Sc₀.₂O₁.₅", "formula": "Al40Sc10O75", "method": "Quenched from the melt with the learned potential PET-MAD, which also gave the vibrations, and relaxed with its cell in r²SCAN (our DFT code). The gap with vibrations is from one snapshot, so its difference from the gap at rest is noisy. A gap is at Γ. It passes over one filled level for every 20 anions, and up to as many empty ones that are spread over fewer than ten atoms. Our DFT code is version 0.2.0, and VASP is version 6.6.1, in our patched build r10. PET-MAD gives forces in two ways, as the gradient of its energy and by a quicker direct prediction, which needn't agree with it. This cell was quenched with the gradient, and the glasses in the method's own check against measurements with the direct forces. The optical permittivity is from r²SCAN in VASP.", "check_against_measurements": {"summary": "This method failed its check, against 20 barriers for holes by photoemission on MoS₂ and WS₂ of one or more layers. A change of insulator was 1.31 eV off (root mean square), where 0.5 was allowed and predicting no change gives 1.28. The values were 1.0 eV off, and the worst, one each of TiO₂ and ZnO, 2.5 eV. Three changes of channel on silica were 0.95 eV off, against 0.57. Six conduction edges by internal photoemission were from 0.4 eV too low to 1.4 eV too high. These figures are from before hydrogen was tethered to the anions in the melt. The channel's gap, which the barrier for electrons subtracts, is unchecked, as are the density, the permittivity and the bonds.", "properties": {}}, "caveats": ["By our own rule, a cell is partly crystallised if its cations' strongest Bragg peak is over half a perfect crystal's. Glassy ones have 0.15 to 0.4 of it, and some lie between.", "The hybrid's gaps of these glasses can miss those of real films by about 2 eV either way. Silica's is 9.9 eV against a measured 8.9 (Afanas'ev and Stesmans, 2000)."], "quench_ps": 13.8, "partly_crystallised": false, "density_g_cm3": 3.132, "optical_permittivity_zz": 2.992, "gap_ev": {"r2scan": 4.621, "hse06": 5.767, "dielectric_dependent_pbe0": 7.362, "dielectric_dependent_pbe0_with_vibrations": 7.096}, "cations": {"Al": {"anions_around": 4.4, "median_bond_angstrom": 1.79}, "Sc": {"anions_around": 5.8, "median_bond_angstrom": 2.137}}, "largest_force_left_ev_angstrom": 0.035, "structure_from_learned_potential": {"lattice_angstrom": [[11.312, 0.0, 0.0], [0.0, 11.312, 0.0], [0.0, 0.0, 11.312]], "sites_fractional": [["O", 0.8242, 0.7059, 0.3281], ["O", 0.2794, 0.9739, 0.2269], ["Sc", 0.1043, 0.7008, 0.067], ["O", 0.8828, 0.34, 0.2525], ["Al", 0.5766, 0.9124, 0.2971], ["O", 0.0039, 0.2496, 0.4056], ["O", 0.9547, 0.1075, 0.8139], ["Al", 0.0908, 0.1713, 0.5073], ["Al", 0.9101, 0.1389, 0.6674], ["O", 0.4455, 0.6642, 0.9726], ["O", 0.2185, 0.1425, 0.9087], ["O", 0.14, 0.3199, 0.2119], ["Al", 0.8902, 0.3273, 0.9652], ["Al", 0.1226, 0.7418, 0.4812], ["O", 0.5302, 0.4539, 0.4563], ["Al", 0.6874, 0.5026, 0.4855], ["O", 0.4325, 0.1088, 0.3943], ["Sc", 0.1636, 0.5164, 0.279], ["O", 0.609, 0.9271, 0.984], ["Al", 0.6182, 0.1421, 0.7296], ["O", 0.7529, 0.5174, 0.1141], ["O", 0.2433, 0.8053, 0.417], ["O", 0.5722, 0.3284, 0.2132], ["Al", 0.3434, 0.7428, 0.889], ["O", 0.5409, 0.0363, 0.2052], ["O", 0.6604, 0.9951, 0.399], ["Al", 0.5669, 0.742, 0.6054], ["O", 0.8092, 0.8859, 0.5407], ["O", 0.7035, 0.4621, 0.6422], ["O", 0.3578, 0.2045, 0.1858], ["O", 0.6576, 0.4725, 0.899], ["Al", 0.6869, 0.9919, 0.5544], ["Al", 0.7216, 0.867, 0.0705], ["O", 0.5322, 0.2187, 0.9938], ["O", 0.8549, 0.4666, 0.481], ["O", 0.3578, 0.5979, 0.4873], ["Al", 0.9655, 0.7517, 0.2863], ["Al", 0.663, 0.2923, 0.9127], ["O", 0.881, 0.6819, 0.5964], ["O", 0.9988, 0.821, 0.4238], ["Al", 0.7782, 0.5633, 0.9661], ["O", 0.4451, 0.8424, 0.8292], ["Al", 0.9625, 0.5521, 0.555], ["Sc", 0.6006, 0.1547, 0.3415], ["O", 0.7358, 0.8421, 0.8083], ["O", 0.6709, 0.8295, 0.2102], ["Al", 0.0025, 0.2414, 0.2444], ["O", 0.9242, 0.4776, 0.9702], ["Al", 0.3611, 0.7115, 0.3764], ["O", 0.5831, 0.1247, 0.5778], ["Al", 0.369, 0.4365, 0.4939], ["O", 0.3663, 0.4021, 0.0528], ["Al", 0.8399, 0.7461, 0.7444], ["Al", 0.7479, 0.3802, 0.1879], ["O", 0.3031, 0.3898, 0.3593], ["O", 0.7197, 0.7129, 0.0218], ["O", 0.8685, 0.2682, 0.593], ["O", 0.3868, 0.0191, 0.0121], ["O", 0.7003, 0.4892, 0.3221], ["O", 0.055, 0.6771, 0.8985], ["O", 0.4729, 0.0706, 0.7922], ["Al", 0.4598, 0.2924, 0.1048], ["Al", 0.4405, 0.3452, 0.712], ["O", 0.5775, 0.2925, 0.7669], ["O", 0.083, 0.9934, 0.9961], ["O", 0.2613, 0.6789, 0.773], ["Al", 0.392, 0.0516, 0.1631], ["Sc", 0.8107, 0.9919, 0.854], ["O", 0.4124, 0.7586, 0.6203], ["O", 0.679, 0.1205, 0.8759], ["O", 0.0425, 0.6294, 0.2318], ["Sc", 0.1233, 0.8106, 0.7895], ["Sc", 0.1839, 0.3733, 0.0139], ["O", 0.9995, 0.0515, 0.567], ["Al", 0.2413, 0.9748, 0.9628], ["Al", 0.7991, 0.7455, 0.4751], ["Al", 0.5494, 0.455, 0.3046], ["O", 0.2078, 0.1431, 0.4071], ["O", 0.4607, 0.8311, 0.3579], ["O", 0.8427, 0.9566, 0.0328], ["O", 0.5773, 0.8982, 0.6202], ["Sc", 0.3005, 0.9744, 0.391], ["O", 0.8452, 0.6182, 0.8296], ["O", 0.9466, 0.8662, 0.7448], ["Al", 0.8618, 0.3142, 0.4275], ["Al", 0.978, 0.9777, 0.1124], ["O", 0.3462, 0.039, 0.6172], ["Al", 0.3402, 0.6105, 0.6522], ["Al", 0.1887, 0.3583, 0.7157], ["O", 0.6597, 0.6697, 0.4979], ["O", 0.1094, 0.813, 0.6153], ["O", 0.5169, 0.5777, 0.2174], ["Sc", 0.3789, 0.5728, 0.1045], ["O", 0.0011, 0.8329, 0.1604], ["O", 0.3173, 0.2725, 0.7682], ["O", 0.0869, 0.5904, 0.4698], ["O", 0.1165, 0.243, 0.6416], ["O", 0.2431, 0.9557, 0.8015], ["O", 0.295, 0.6337, 0.2561], ["O", 0.2337, 0.8101, 0.9819], ["O", 0.2625, 0.4633, 0.6244], ["Al", 0.0649, 0.131, 0.9197], ["Al", 0.2581, 0.2516, 0.3005], ["Al", 0.8359, 0.387, 0.6871], ["O", 0.9698, 0.4783, 0.6937], ["Al", 0.9706, 0.895, 0.579], ["O", 0.7657, 0.068, 0.6775], ["O", 0.6154, 0.6709, 0.736], ["O", 0.7225, 0.2567, 0.3959], ["O", 0.8158, 0.3156, 0.8257], ["O", 0.7599, 0.2964, 0.0465], ["O", 0.024, 0.2577, 0.9991], ["O", 0.4133, 0.2963, 0.5647], ["Al", 0.4338, 0.1459, 0.5413], ["Al", 0.4295, 0.9135, 0.6907], ["O", 0.9852, 0.0983, 0.2012], ["O", 0.1878, 0.5375, 0.0808], ["Al", 0.6117, 0.5174, 0.7565], ["Al", 0.5323, 0.0614, 0.9452], ["Al", 0.3074, 0.1096, 0.7763], ["Al", 0.0009, 0.5368, 0.8452], ["Sc", 0.6908, 0.6456, 0.212], ["Sc", 0.5929, 0.768, 0.8911], ["O", 0.132, 0.4276, 0.848], ["O", 0.46, 0.5013, 0.7144]]}, "structure_after_r2scan": {"lattice_angstrom": [[11.521, -0.114, 0.019], [-0.114, 11.052, -0.148], [0.019, -0.148, 11.366]], "sites_fractional": [["O", 0.8284, 0.705, 0.3251], ["O", 0.2838, 0.955, 0.2278], ["Sc", 0.1059, 0.6993, 0.0664], ["O", 0.8831, 0.3262, 0.2588], ["Al", 0.5772, 0.9181, 0.3019], ["O", 0.0065, 0.2385, 0.4044], ["O", 0.958, 0.1124, 0.8122], ["Al", 0.0926, 0.1633, 0.506], ["Al", 0.9134, 0.135, 0.6664], ["O", 0.4387, 0.6651, 0.9685], ["O", 0.216, 0.1521, 0.9192], ["O", 0.1382, 0.3177, 0.2144], ["Al", 0.8898, 0.3275, 0.9577], ["Al", 0.1224, 0.7399, 0.4808], ["O", 0.5321, 0.4417, 0.4451], ["Al", 0.6908, 0.4385, 0.4717], ["O", 0.4321, 0.1121, 0.4007], ["Sc", 0.1693, 0.5134, 0.2822], ["O", 0.5988, 0.9289, 0.9914], ["Al", 0.6187, 0.1472, 0.7343], ["O", 0.7887, 0.5414, 0.117], ["O", 0.2501, 0.7989, 0.4301], ["O", 0.5429, 0.3129, 0.2256], ["Al", 0.3397, 0.7474, 0.8888], ["O", 0.5352, 0.0396, 0.211], ["O", 0.66, 0.0111, 0.3995], ["Al", 0.571, 0.7425, 0.6001], ["O", 0.807, 0.8897, 0.5314], ["O", 0.705, 0.448, 0.6355], ["O", 0.3424, 0.1924, 0.1842], ["O", 0.6629, 0.4812, 0.8992], ["Al", 0.6884, 0.9973, 0.5531], ["Al", 0.7147, 0.8747, 0.0704], ["O", 0.5316, 0.2236, 0.9984], ["O", 0.8571, 0.4608, 0.4732], ["O", 0.3683, 0.5934, 0.4904], ["Al", 0.9678, 0.7511, 0.285], ["Al", 0.6588, 0.301, 0.9186], ["O", 0.8719, 0.6843, 0.5886], ["O", 0.0075, 0.8232, 0.4206], ["Al", 0.7851, 0.5737, 0.9638], ["O", 0.445, 0.8452, 0.8299], ["Al", 0.9572, 0.554, 0.5502], ["Sc", 0.5902, 0.1697, 0.3449], ["O", 0.7289, 0.8487, 0.8151], ["O", 0.6729, 0.8384, 0.2129], ["Al", 0.0056, 0.2345, 0.2443], ["O", 0.9267, 0.48, 0.9615], ["Al", 0.3676, 0.709, 0.3849], ["O", 0.5837, 0.1295, 0.5845], ["Al", 0.3743, 0.431, 0.4938], ["O", 0.3591, 0.3964, 0.0547], ["Al", 0.8216, 0.7461, 0.739], ["Al", 0.7781, 0.4019, 0.1839], ["O", 0.296, 0.3835, 0.3668], ["O", 0.7104, 0.7174, 0.0202], ["O", 0.8793, 0.265, 0.5917], ["O", 0.3835, 0.021, 0.0115], ["O", 0.7008, 0.479, 0.3061], ["O", 0.0587, 0.6797, 0.8967], ["O", 0.4713, 0.0738, 0.7952], ["Al", 0.4452, 0.2839, 0.1086], ["Al", 0.4386, 0.3519, 0.7196], ["O", 0.5736, 0.3004, 0.7746], ["O", 0.0774, 0.9889, 0.989], ["O", 0.2605, 0.6847, 0.7694], ["Al", 0.39, 0.0406, 0.1644], ["Sc", 0.8113, 0.9972, 0.8513], ["O", 0.4209, 0.7588, 0.6237], ["O", 0.6755, 0.1236, 0.8785], ["O", 0.0557, 0.6327, 0.2369], ["Sc", 0.1176, 0.8139, 0.7886], ["Sc", 0.1824, 0.3701, 0.0084], ["O", 0.9998, 0.0458, 0.5673], ["Al", 0.237, 0.9785, 0.9672], ["Al", 0.7872, 0.7423, 0.469], ["Al", 0.5489, 0.455, 0.2942], ["O", 0.2055, 0.1326, 0.4042], ["O", 0.461, 0.8361, 0.3616], ["O", 0.8369, 0.9619, 0.0299], ["O", 0.5824, 0.9029, 0.6234], ["Sc", 0.3035, 0.9691, 0.392], ["O", 0.8486, 0.6258, 0.8292], ["O", 0.9335, 0.8681, 0.7407], ["Al", 0.8701, 0.3042, 0.4299], ["Al", 0.9726, 0.9708, 0.1041], ["O", 0.35, 0.0347, 0.6209], ["Al", 0.3452, 0.6132, 0.6539], ["Al", 0.1926, 0.3587, 0.7148], ["O", 0.6463, 0.686, 0.4789], ["O", 0.098, 0.8048, 0.6179], ["O", 0.5249, 0.5755, 0.2036], ["Sc", 0.3785, 0.5733, 0.1029], ["O", 0.9916, 0.8245, 0.1518], ["O", 0.3168, 0.2756, 0.7739], ["O", 0.0852, 0.5849, 0.4703], ["O", 0.1238, 0.2411, 0.637], ["O", 0.2376, 0.9611, 0.8068], ["O", 0.3064, 0.6258, 0.2628], ["O", 0.2344, 0.8128, 0.9863], ["O", 0.2715, 0.4632, 0.6293], ["Al", 0.0645, 0.1316, 0.9195], ["Al", 0.2519, 0.2452, 0.3009], ["Al", 0.8371, 0.384, 0.6861], ["O", 0.9654, 0.483, 0.6893], ["Al", 0.9632, 0.8862, 0.5766], ["O", 0.7662, 0.0734, 0.6786], ["O", 0.636, 0.6722, 0.7245], ["O", 0.7157, 0.2797, 0.4233], ["O", 0.8123, 0.3141, 0.8226], ["O", 0.7616, 0.3118, 0.047], ["O", 0.0178, 0.2585, 0.0015], ["O", 0.4174, 0.2975, 0.5732], ["Al", 0.4371, 0.1443, 0.5491], ["Al", 0.4383, 0.9155, 0.6918], ["O", 0.9882, 0.0888, 0.1997], ["O", 0.1906, 0.5381, 0.08], ["Al", 0.6202, 0.5144, 0.7511], ["Al", 0.5294, 0.0636, 0.9464], ["Al", 0.3083, 0.1107, 0.7831], ["Al", 0.0011, 0.5399, 0.8392], ["Sc", 0.6926, 0.6535, 0.2115], ["Sc", 0.5869, 0.7676, 0.8912], ["O", 0.1289, 0.4269, 0.8443], ["O", 0.4673, 0.5098, 0.72]]}, "run_times": ["r²SCAN and HSE06 on the channel in our DFT code, 2 runs (3 to 12 atoms): 24 to 45 s each on 16 vCPUs (AMD EPYC, Intel Xeon).", "melt and quench of the film with PET-MAD, 16 runs (152 atoms): 2,308 to 3,425 s each on 4 vCPUs (AMD EPYC).", "relaxation of the sheet on the film with PET-MAD and D3, 16 runs (188 atoms): 581 to 938 s each on 4 vCPUs (AMD EPYC).", "r²SCAN+rVV10 relaxation of the stack in our DFT code, 16 runs (188 atoms): 78 to 265 s each on 16 vCPUs (AMD EPYC, Intel Xeon).", "melt, quench and vibrations of the glass with PET-MAD, on its energy's gradient, 6 runs (125 atoms): 2,497 to 2,616 s each on 4 vCPUs (Intel Xeon).", "r²SCAN relaxation of the glass in our DFT code, 6 runs (125 atoms): 159 to 371 s each on 16 vCPUs (Intel Xeon).", "levels of the glass in our DFT code, once with HSE06 and twice with dielectric-dependent PBE0, 6 runs (125 atoms): 276 to 1,041 s each on 16 vCPUs (Intel Xeon)."]}